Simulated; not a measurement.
{"formula": "Bi6ZnO7(PO4)2", "space_group": "C2", "property": "band gap under pressure", "method": {"name": "r²SCAN, from cells of slightly less and more volume with the shape and atoms relaxed, at 0 K", "program": "dft", "known_error": "In our tests of r²SCAN on nine mostly stiff crystals without moments, the gap's dE/d ln V was on average 1.0 eV from the measured one and its dE/dP 7 meV per GPa, though a soft crystal's error per GPa can be many times that."}, "notes": ["The slopes leave out spin–orbit coupling, which can change them.", "The remaining notes are on the crystal's structure and ground state.", "With spin–orbit coupling a gap in r²SCAN is usually too narrow, so it needn't be nearer the real one than the gap without."], "caution": "The crystal's structure or ground state is in some doubt; see the notes after the results.", "values": {"gap_slope_with_pressure_meV_per_GPa": 63.6, "gap_slope_with_log_volume_eV": -3.69, "least_direct_gap_slope_with_log_volume_eV": -3.81, "hydrostatic_bulk_modulus_GPa": 58.0}, "structure": {"cell": {"a": 15.232, "b": 5.456, "c": 17.123, "beta": 104.6}, "sites": [["Bi", "4c", 0.0219, 0, 0.4039], ["Bi", "4c", 0.0278, 0.543, 0.7444], ["Bi", "4c", 0.0709, 1.0072, 0.924], ["Bi", "4c", 0.0958, 0.5032, 0.0881], ["Bi", "4c", 0.1429, 0.0201, 0.244], ["Bi", "4c", 0.2083, 0.4855, 0.3904], ["Zn", "4c", 0.1893, 0.9761, 0.77], ["P", "4c", 0.1389, 0.4371, 0.5754], ["P", "4c", 0.2163, 0.4667, 0.8979], ["O", "2a", 0, 0.26, 0], ["O", "2a", 0, 0.7502, 0], ["O", "4c", 0.0229, 0.7373, 0.1612], ["O", "4c", 0.0327, 0.2333, 0.1595], ["O", "4c", 0.0516, 0.3837, 0.6044], ["O", "4c", 0.0688, 0.911, 0.7099], ["O", "4c", 0.0924, 0.7201, 0.3375], ["O", "4c", 0.0944, 0.2102, 0.3365], ["O", "4c", 0.1409, 0.2719, 0.5026], ["O", "4c", 0.1438, 0.7087, 0.5553], ["O", "4c", 0.1754, 0.6945, 0.8462], ["O", "4c", 0.176, 0.4502, 0.9706], ["O", "4c", 0.1808, 0.2386, 0.8438], ["O", "4c", 0.1795, -0.0239, 0.0835], ["O", "4c", 0.2063, 0.4034, 0.2646], ["O", "4c", 0.2222, 0.3598, 0.6449]], "relaxed_in": "r²SCAN", "starting_structure": "a calculated one from the Materials Project"}, "ground_state": {"method": "r²SCAN", "program": "dft", "energy_above_hull_meV_per_atom": 0, "band_gap_eV": 3.27, "band_gap_with_spin_orbit_eV": 2.88, "magnetic_order": "none"}, "notes_on_the_results": {"notes": ["With 2% less and more volume (steps of 0.02 in ln V), and the shape and atoms relaxed, the pressure changes by +1.27 and −1.05 GPa, which is a bulk modulus of 58.0 GPa. Each 1% of volume changes a by 0.34%, b by 0.32% and c by 0.33%, and the angles too.", "The r²SCAN gap changes by +72 meV when squeezed and by −76 meV when stretched, so dE/d ln V is −3.69 eV and dE/dP is 63.6 meV per GPa.", "The least direct gap changes by +73 meV when squeezed and by −79 meV when stretched, so its dE/d ln V is −3.81 eV and its dE/dP is 65.7 meV per GPa.", "The remaining notes are on the crystal's structure and ground state.", "The ground state's band edges weren't searched for again with spin–orbit coupling, so its gap with that may be too wide.", "Without spin–orbit coupling, a wide gap in r²SCAN of an oxide of Bi is typically within about 10% of the measured edge of absorption."]}, "run_times": {"this_property": ["r²SCAN relaxation in a fixed cell, 9 runs (48 atoms, 80 k-points): from 1.9 min (6 steps) to 7.4 min (10 steps) on 16 vCPUs, summing to 32 min.", "r²SCAN single point with band energies, 3 runs (48 atoms, 25 k-points): from 19 s to 29 s (both of those: bands at 28 k-points) on 16 vCPUs (AMD EPYC), summing to 72 s.", "Together these used 8.9 vCPU-hours."]}}